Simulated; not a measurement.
{"series": "Capture at the levels of Zn_Ga–Zn_Ga in crystalline InGaZnO₄, with Ga and Zn ordered in rows", "what_changes": "the charge", "about": "These values are gathered from the members' own records, and the series may have further members that aren't given here. A pair of members is compared in the methods that have both. The methods disagree on it if two put it in opposite orders, each by more than any stated margin, and it's otherwise too close to tell if one is within that margin. Signs are counted likewise. A percentage is null where the mean size is within the margin. Agreement between methods doesn't show that they're right.", "quantities": [{"quantity": "the level above the valence band, in eV", "methods_and_checks": ["DFT, in supercells of 120 to 224 sites, with the screened hybrid HSE06, r²SCAN with 1/ε∞ of exact exchange (DD-r²SCAN), the middle-range hybrid HISS and plain r²SCAN. Each has its own band edges and its own curves, along the line between the two charges' minima. A small v is a vacancy. HSE06's levels passed their lab check, missing 55 measured ones, mostly in Si, Ge and GaN, by 0.13 eV on average (10% of the gap), while HISS's and r²SCAN's failed it. HSE06's differences within a host missed by 0.14 eV, nearly their own mean size, its only three in oxides were about 0.4 eV too shallow, and no gate oxide or silicon nitride was checked."], "members": [{"member": "(0/-1)", "note": "Its own record has further notes.", "HSE06": 0.73, "DD-r²SCAN": 1.37, "r²SCAN": 0.26}, {"member": "(-1/-2)", "note": "Its own record has further notes.", "HSE06": 1.19, "DD-r²SCAN": 1.85, "HISS": 1.74, "r²SCAN": 0.66}]}, {"quantity": "the mean of the two charges' relaxation energies, in eV", "methods_and_checks": ["DFT, in supercells of 120 to 224 sites, with the screened hybrid HSE06, r²SCAN with 1/ε∞ of exact exchange (DD-r²SCAN), the middle-range hybrid HISS and plain r²SCAN. Each has its own band edges and its own curves, along the line between the two charges' minima. A small v is a vacancy. These missed their lab check: 20 in HSE06, mostly in GaN, were too large by 0.17 eV on average (53% of their mean), as an offset and not a factor, though changes within a host were good to 28%."], "members": [{"member": "(0/-1)", "note": "Its own record has further notes. r²SCAN's rests on an extended curve.", "HSE06": 0.73, "DD-r²SCAN": 1.01, "HISS": 1.16, "r²SCAN": 0.37}, {"member": "(-1/-2)", "note": "Its own record has further notes. r²SCAN's rests on an extended curve.", "HSE06": 0.92, "DD-r²SCAN": 1.13, "HISS": 1.24, "r²SCAN": 0.45}], "agreement": {"margin": 0.03, "all methods": {"on_each_member's_sign": {"disagree": 0}, "on_each_pair's_order": {"disagree": 0}}, "DD-r²SCAN against HSE06": {"on_each_member's_sign": {"disagree": 0}, "on_each_pair's_order": {"disagree": 0}, "mean_difference": 0.245, "mean_absolute_difference_as_percent_of_the_mean_size": 29.7, "mean_absolute_difference_in_changes_between_members_as_percent_of_their_mean_size": 36.8}, "HISS against HSE06": {"on_each_member's_sign": {"disagree": 0}, "on_each_pair's_order": {"disagree": 0}, "mean_difference": 0.375, "mean_absolute_difference_as_percent_of_the_mean_size": 45.5, "mean_absolute_difference_in_changes_between_members_as_percent_of_their_mean_size": 57.9}, "r²SCAN against HSE06": {"on_each_member's_sign": {"disagree": 0}, "on_each_pair's_order": {"disagree": 0}, "mean_difference": -0.415, "mean_absolute_difference_as_percent_of_the_mean_size": 50.3, "mean_absolute_difference_in_changes_between_members_as_percent_of_their_mean_size": 57.9}}}, {"quantity": "the classical barrier to capturing an electron, in eV, where the level is in the gap and the curves give one under 2.5", "methods_and_checks": ["DFT, in supercells of 120 to 224 sites, with the screened hybrid HSE06, r²SCAN with 1/ε∞ of exact exchange (DD-r²SCAN), the middle-range hybrid HISS and plain r²SCAN. Each has its own band edges and its own curves, along the line between the two charges' minima. A small v is a vacancy. These missed their lab check: half of 16 in HSE06 were 0.12 to 2.3 eV where the measured activation energy is under 0.09, so a high one doesn't show that the real capture is slow."], "members": [{"member": "(0/-1)", "note": "Its own record has further notes. HSE06's, HISS's and r²SCAN's rest on an extended curve. In HSE06 the carrier moves to other atoms on the way to the conduction band, and the curves follow it."}, {"member": "(-1/-2)", "note": "Its own record has further notes.", "HSE06": 0.09}]}, {"quantity": "the classical barrier to capturing a hole, in eV, where the level is in the gap and the curves give one under 2.5", "methods_and_checks": ["DFT, in supercells of 120 to 224 sites, with the screened hybrid HSE06, r²SCAN with 1/ε∞ of exact exchange (DD-r²SCAN), the middle-range hybrid HISS and plain r²SCAN. Each has its own band edges and its own curves, along the line between the two charges' minima. A small v is a vacancy. These missed their lab check: half of 16 in HSE06 were 0.12 to 2.3 eV where the measured activation energy is under 0.09, so a high one doesn't show that the real capture is slow."], "members": [{"member": "(0/-1)", "note": "Its own record has further notes. HSE06's, HISS's and r²SCAN's rest on an extended curve. In DD-r²SCAN the carrier moves to other atoms on the way to the valence band, and the curves follow it.", "HSE06": 0.01, "HISS": 0.01, "r²SCAN": 0.01}, {"member": "(-1/-2)", "note": "Its own record has further notes. HSE06's, HISS's and r²SCAN's rest on an extended curve.", "r²SCAN": 0.04}]}]}